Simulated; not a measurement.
{"subject": "A step of wet etching: the Si–C bond of Si(OH)F₂–CH₂SiH₃, attacked in water by HF with H₃O⁺, with 3 further water molecules", "context": "The cluster is a free molecule that stands for one site of SiC or SiCO, with no lattice to hold it. The etchant is met in acidified HF. Clusters and etchants are crossed systematically, so this needn't be a workable etch, and one step's rate isn't a film's etch rate.", "cluster_smiles": "O[Si:1](F)(F)[CH2:2][SiH3]", "etchant_smiles": "[FH:3].[OH3+]", "numbered_atoms": "1 is the centre, 2 leaves it, and 3 or an atom like it attacks. Protons on N, O, S and halogens are free to move, so the names are of the starting forms.", "total_charge": 1, "method": {"search": "A learned potential (OrbMol-v2), with a correction for the solvent that we fitted to DFT, searched at random for the complexes, intermediates and saddles, with protons passing directly or by way of the other molecules. It kept only paths on which the named etchant breaks the named bond, though a water may bind the centre too, and which leave the cluster's other bonds whole. So an attack by another of the molecules, on another bond or on a capping group may be faster. Most of that search ran on a quicker network that we taught to copy the potential, which then refined the lowest. All structures are closed shells, so no path by way of radicals, or of the solid's own electrons and holes, was searched.", "structures_and_vibrations": "B3LYP-D4 in PySCF, in a C-PCM continuum of water with SMD's radii (but at least 2 Å for metals), then converged the lowest candidates, followed each saddle downhill to both its ends by relaxations in short steps, and gave the vibrations, by differences of its forces. Its basis is def2-SVP on H to F, and def2-TZVP on heavier atoms without the main groups' f functions, with diffuse functions on N, chalcogens and halogens. Every structure, vibration and energy here is from DFT or beyond. ", "energies": "Final energies are single points by PySCF, in the def2-TZVPD basis with density fitting, in SMD's continuum of water at 25 °C, with SMD18's radii for Br and I and at least 2 Å for each metal. Elements past Kr have def2's scalar-relativistic core potentials, and there is no other relativity, no spin–orbit coupling and no counterpoise correction. The second continuum is C-PCM, with 1.2 times the van der Waals radii (1.32 Å for H, and at least 2.4 Å for metals) and no surface tensions. The values in a vacuum are on the same structures. There most ions with two or more negative charges don't bind their last electrons, which only the basis holds in. CCSD(T) is a composite estimate of its basis limit in a vacuum, with ωB97M-V's solvation energy added: Hartree–Fock in quadruple zeta, MP2's correlation extrapolated from triple and quadruple zeta (both by PySCF), and Psi4's DLPNO-CCSD(T) less its local MP2 in triple zeta, with its normal cut-offs, but for a tight one on pairs and looser ones on triples. The bases are jun-cc-pV(n+d)Z for H, B to F and Al to Cl, cc-pwCVnZ for the d block, and aug-cc-pwCVnZ less its highest diffuse shell for the heavier p block, with core potentials from Cu on. The d block's outer cores and the heavier p block's d shells are correlated, and other cores are frozen. On 14 small reactions of ours, the local approximation was 0.014 eV (0.6% of their mean size) from canonical CCSD(T) on average, and at most 0.04 eV (3%), and bound every complex a little too weakly.", "charges_and_bond_orders": "Charges, Wiberg's bond orders (both in intrinsic atomic orbitals) and frontier levels are ωB97M-V's in SMD. Atoms are numbered by their lines in that point's own structure, and angles are in degrees.", "free_energies": "A free energy adds to each method's energy the zero-point and thermal terms of a rigid rotor and harmonic oscillator, with Grimme's free-rotor entropy for soft modes, at 1 mol/L. Each state is the lowest arrangement that was found for it, with no symmetry number or entropy of conformers, so values are for one bond. Changes of conformer and of hydrogen bonds, the moves of protons away from an intermediate's centre or within the reactants' and products' complexes, and a metal's uptake of water are all taken to be fast.", "barriers_and_rates": "The barrier is the largest rise in free energy along the path, from the separate reactants, their complex, or any intermediate that is reached before that rise's top. B3LYP-D4, with estimated thermal terms, judges which minima off the path are so reached. But where such a minimum seemed deep enough to raise the barrier, and its way in lay within about 30 kJ/mol of that top, ωB97M-V at 25 °C settles it for all methods. Every method's barrier is along the path that is lowest by ωB97M-V, which needn't be its own lowest. Rates are Eyring's, with no tunnelling or recrossing. The continuum is that of pure water at 25 °C at every temperature, which is a rough stand-in for a hot or concentrated bath, and its own entropy is counted in the energy. Bringing molecules together costs a gas's entropy here, so a barrier from the separate reactants probably grows too fast with temperature, by roughly 15 kJ/mol in 100 K, and these rates give no reliable activation energy."}, "known_errors": "These calculations missed their check against measurements, in every method. On 31 measured rates of molecules in water, ωB97M-V's barriers are 13 kJ/mol (17%) off on average, which is over a hundredfold in rate. It orders 49 of 53 clearly different pairs of molecules' rates rightly, but its differences are about as far off as the measured ones are large. Against 19 etch rates of Si, Ge and their compounds, each taken as one site's barrier, it's 27 kJ/mol (30%) off, and orders only 16 of 21 clear pairs rightly, so it doesn't predict selectivities. Its 22 activation energies are 30 kJ/mol (51%) too low on average. No molecule tested an oxidation, fluoride's attack on Si, or any bond of Si or Ge but Si–O, and nothing tested HfO₂, ZrO₂, a low-k film or any III–V compound but AlN. In our own tests, three new searches in place of the one, with an earlier and less thorough way of following them up, moved 102 barriers by 4 kJ/mol (6%) on average, 13 of them by over 10, and by at most 26. Converging and vibrating the structures again in a triple-zeta basis on every atom moved 21 smaller cases' barriers by 1.2 kJ/mol (1.4%) on average, and by at most 4. The forces leave out the grid's response. Adding it, on a finer grid, moved 34 structures' free energies by 0.3 kJ/mol on average (0.4% of a typical barrier), and by at most 3.", "separate_reactants": {"about": "The zero of every level is the cluster alone at 1 mol/L, and the etchant together with its waters at 1 mol/L, each in the continuum. That leaves out the coming together of HF and H₃O⁺ from a dilute bath, whose free energy is +21 kJ/mol by ωB97M-V at 1 mol/L, from three waters round each.", "cluster": {"centre": "Si2", "centre's_charge": 1.97, "centre's_neighbours": [{"atoms": "Si2–C5", "group": "CH₂(Si), which leaves", "length_ang": 1.821, "bond_order": 0.82, "charge": -1.16}, {"atoms": "Si2–O1", "group": "OH", "length_ang": 1.62, "bond_order": 0.81, "charge": -0.9, "hydrogen_bonds_accepted": 0, "angle_from_the_leaving_atom": 112}, {"atoms": "Si2–F3", "group": "F", "length_ang": 1.612, "bond_order": 0.63, "charge": -0.58, "hydrogen_bonds_accepted": 0, "angle_from_the_leaving_atom": 111}, {"atoms": "Si2–F4", "group": "F", "length_ang": 1.612, "bond_order": 0.63, "charge": -0.58, "hydrogen_bonds_accepted": 0, "angle_from_the_leaving_atom": 111}], "highest_filled_eV": -11.476, "lowest_empty_eV": 0.779}, "etchant_with_its_waters": {"molecules": "HF + H₃O⁺ + 3 H₂O", "highest_filled_eV": -12.274, "imaginary_modes_counted_as_real_per_cm": ["30i"]}}, "mechanism": "associative: the centre takes a new group, and the bond breaks afterwards", "lowest_path_found": [{"point": "the reactants' complex", "molecules": "Si₂CH₆OF₂ + HF + H₃O⁺ + 3 H₂O", "free_energy_at_25_C_kJ_per_mol": {"ωB97M-V": 23.0, "PBE0-D3(BJ)": 18.0, "r²SCAN-D4": 21.8, "LC-ωPBE-D3(BJ)": 22.3, "ωB97M-V in C-PCM": 28.2}, "energy_without_thermal_terms_by_ωB97M-V_kJ_per_mol": -34.3, "centre": "Si2", "centre's_charge": 1.98, "centre's_neighbours": [{"atoms": "Si2–C5", "group": "CH₂(Si), which leaves", "length_ang": 1.824, "bond_order": 0.81, "charge": -1.16}, {"atoms": "Si2–O1", "group": "OH", "length_ang": 1.627, "bond_order": 0.76, "charge": -0.89, "hydrogen_bonds_accepted": 1, "angle_from_the_leaving_atom": 115}, {"atoms": "Si2–F3", "group": "F", "length_ang": 1.606, "bond_order": 0.64, "charge": -0.58, "hydrogen_bonds_accepted": 0, "angle_from_the_leaving_atom": 112}, {"atoms": "Si2–F4", "group": "F", "length_ang": 1.608, "bond_order": 0.65, "charge": -0.57, "hydrogen_bonds_accepted": 0, "angle_from_the_leaving_atom": 111}]}, {"point": "saddle 1", "what": "Between the two ends of its descents, Si2–F7 forms and H27 moves from F7 to O11.", "unstable_mode_per_cm": "206i", "that_mode_mostly_changes": ["Si2–F7", "F7–H27", "O11–H27"], "free_energy_at_25_C_kJ_per_mol": {"ωB97M-V": 49.2, "PBE0-D3(BJ)": 53.7, "r²SCAN-D4": 47.7, "LC-ωPBE-D3(BJ)": 55.2, "ωB97M-V in C-PCM": 59.5}, "energy_without_thermal_terms_by_ωB97M-V_kJ_per_mol": -19.4, "centre": "Si2", "centre's_charge": 1.93, "centre's_neighbours": [{"atoms": "Si2–C5", "group": "CH₂(Si), which leaves", "length_ang": 1.835, "bond_order": 0.81, "charge": -1.14}, {"atoms": "Si2–O1", "group": "OH", "length_ang": 1.659, "bond_order": 0.71, "charge": -0.85, "hydrogen_bonds_accepted": 1, "angle_from_the_leaving_atom": 121}, {"atoms": "Si2–F3", "group": "F", "length_ang": 1.612, "bond_order": 0.64, "charge": -0.57, "hydrogen_bonds_accepted": 0, "angle_from_the_leaving_atom": 118}, {"atoms": "Si2–F4", "group": "F", "length_ang": 1.644, "bond_order": 0.58, "charge": -0.61, "hydrogen_bonds_accepted": 0, "angle_from_the_leaving_atom": 102}, {"atoms": "Si2–F7", "group": "F", "length_ang": 2.291, "bond_order": 0.17, "charge": -0.58, "hydrogen_bonds_accepted": 2, "angle_from_the_leaving_atom": 83}], "other_changing_bonds": [{"atoms": "F7–H27", "length_ang": 1.212, "bond_order": 0.34}, {"atoms": "O11–H27", "length_ang": 1.144, "bond_order": 0.48}]}, {"point": "intermediate 1", "what": "an adduct", "molecules": "Si₂CH₆OF₃⁻ + 2 H₃O⁺ + 2 H₂O", "free_energy_at_25_C_kJ_per_mol": {"ωB97M-V": 33.1, "PBE0-D3(BJ)": 37.6, "r²SCAN-D4": 34.2, "LC-ωPBE-D3(BJ)": 35.3, "ωB97M-V in C-PCM": 48.1}, "energy_without_thermal_terms_by_ωB97M-V_kJ_per_mol": -38.2, "centre": "Si2", "centre's_charge": 1.93, "centre's_neighbours": [{"atoms": "Si2–C5", "group": "CH₂(Si), which leaves", "length_ang": 1.86, "bond_order": 0.76, "charge": -1.13}, {"atoms": "Si2–O1", "group": "OH", "length_ang": 1.705, "bond_order": 0.63, "charge": -0.82, "hydrogen_bonds_accepted": 1, "angle_from_the_leaving_atom": 122}, {"atoms": "Si2–F3", "group": "F", "length_ang": 1.64, "bond_order": 0.61, "charge": -0.59, "hydrogen_bonds_accepted": 0, "angle_from_the_leaving_atom": 120}, {"atoms": "Si2–F4", "group": "F", "length_ang": 1.706, "bond_order": 0.51, "charge": -0.65, "hydrogen_bonds_accepted": 0, "angle_from_the_leaving_atom": 95}, {"atoms": "Si2–F7", "group": "F", "length_ang": 1.763, "bond_order": 0.43, "charge": -0.61, "hydrogen_bonds_accepted": 1, "angle_from_the_leaving_atom": 93}]}, {"point": "saddle 2", "what": "Between the two ends of its descents, Si2–O9 forms, Si2–C5 breaks and H22 moves from O9 to C5.", "unstable_mode_per_cm": "224i", "that_mode_mostly_changes": ["O9–H22"], "free_energy_at_25_C_kJ_per_mol": {"ωB97M-V": 144.3, "PBE0-D3(BJ)": 148.7, "r²SCAN-D4": 135.0, "LC-ωPBE-D3(BJ)": 150.2, "ωB97M-V in C-PCM": 147.9}, "energy_without_thermal_terms_by_ωB97M-V_kJ_per_mol": 77.2, "centre": "Si2", "centre's_charge": 1.97, "centre's_neighbours": [{"atoms": "Si2–C5", "group": "CH₃(Si), which leaves", "length_ang": 2.005, "bond_order": 0.49, "charge": -1.07}, {"atoms": "Si2–O1", "group": "OH", "length_ang": 1.667, "bond_order": 0.71, "charge": -0.84, "hydrogen_bonds_accepted": 1, "angle_from_the_leaving_atom": 128}, {"atoms": "Si2–F3", "group": "F", "length_ang": 1.673, "bond_order": 0.53, "charge": -0.63, "hydrogen_bonds_accepted": 0, "angle_from_the_leaving_atom": 87}, {"atoms": "Si2–F4", "group": "F", "length_ang": 1.628, "bond_order": 0.61, "charge": -0.58, "hydrogen_bonds_accepted": 0, "angle_from_the_leaving_atom": 116}, {"atoms": "Si2–F7", "group": "F", "length_ang": 1.682, "bond_order": 0.51, "charge": -0.61, "hydrogen_bonds_accepted": 1, "angle_from_the_leaving_atom": 86}, {"atoms": "Si2–O9", "group": "OH₂", "length_ang": 3.195, "bond_order": 0, "charge": -0.74, "hydrogen_bonds_accepted": 1, "angle_from_the_leaving_atom": 59}], "other_changing_bonds": [{"atoms": "C5–H22", "length_ang": 1.208, "bond_order": 0.59}, {"atoms": "O9–H22", "length_ang": 1.562, "bond_order": 0.17}]}, {"point": "the products' complex", "molecules": "SiHOF₃ + SiCH₆ + H₃O⁺ + 3 H₂O", "free_energy_at_25_C_kJ_per_mol": {"ωB97M-V": -55.9, "PBE0-D3(BJ)": -50.5, "r²SCAN-D4": -59.4, "LC-ωPBE-D3(BJ)": -47.4, "ωB97M-V in C-PCM": -52.5}, "energy_without_thermal_terms_by_ωB97M-V_kJ_per_mol": -113.2, "centre": "Si2", "centre's_charge": 2.13, "centre's_neighbours": [{"atoms": "Si2–C5", "group": "CH₃(Si), which leaves", "length_ang": 4.1, "bond_order": 0, "charge": -0.88}, {"atoms": "Si2–O1", "group": "OH", "length_ang": 1.582, "bond_order": 0.85, "charge": -0.92, "hydrogen_bonds_accepted": 1}, {"atoms": "Si2–F3", "group": "F", "length_ang": 1.589, "bond_order": 0.65, "charge": -0.57, "hydrogen_bonds_accepted": 0}, {"atoms": "Si2–F4", "group": "F", "length_ang": 1.586, "bond_order": 0.66, "charge": -0.57, "hydrogen_bonds_accepted": 0}, {"atoms": "Si2–F7", "group": "F", "length_ang": 1.591, "bond_order": 0.66, "charge": -0.57, "hydrogen_bonds_accepted": 0}]}], "barrier": {"at_25_C_kJ_per_mol": {"ωB97M-V": 144.3, "PBE0-D3(BJ)": 148.7, "r²SCAN-D4": 135.0, "LC-ωPBE-D3(BJ)": 150.2, "ωB97M-V in C-PCM": 147.9}, "range_over_the_methods_kJ_per_mol": 15.2, "that_range_as_percent_of_ωB97M-V's_barrier": 11, "by_ωB97M-V_it_runs": "from the separate reactants to saddle 2", "its_parts_by_ωB97M-V_kJ_per_mol": {"energy_in_a_vacuum": 44.1, "the_continuum": 33.2, "zero_point_energy": 11.6, "thermal_enthalpy": -0.3, "minus_T_times_entropy": 55.7}, "the_same_rise_by_the_structures'_B3LYP-D4_kJ_per_mol": 163.1}, "rates": [{"celsius": 25, "barrier_by_ωB97M-V_kJ_per_mol": 144.3, "log10_of_the_rate_per_second_with_1_mol_per_L_of_etchant_with_its_parts_together": {"ωB97M-V": -12.5, "PBE0-D3(BJ)": -13.3, "r²SCAN-D4": -10.9, "LC-ωPBE-D3(BJ)": -13.5, "ωB97M-V in C-PCM": -13.1}}, {"celsius": 80, "barrier_by_ωB97M-V_kJ_per_mol": 154.8, "log10_of_the_rate_per_second_with_1_mol_per_L_of_etchant_with_its_parts_together": {"ωB97M-V": -10.0, "PBE0-D3(BJ)": -10.7, "r²SCAN-D4": -8.6, "LC-ωPBE-D3(BJ)": -10.9, "ωB97M-V in C-PCM": -10.6}}], "another_path": {"mechanism": "associative: the centre takes a new group, and the bond breaks afterwards", "points": ["the reactants' complex", {"point": "saddle 3", "what": "Between the two ends of its descents, Si2–F7 forms, H18 moves from O11 to O1, H19 moves from F7 to O9 and H27 moves from O8 to O11.", "unstable_mode_per_cm": "260i", "that_mode_mostly_changes": ["F7–H19", "O9–H19", "Si2–F7"], "free_energy_at_25_C_kJ_per_mol": {"ωB97M-V": 63.9, "PBE0-D3(BJ)": 67.6, "r²SCAN-D4": 60.2, "LC-ωPBE-D3(BJ)": 69.3, "ωB97M-V in C-PCM": 70.6}, "energy_without_thermal_terms_by_ωB97M-V_kJ_per_mol": 3.4, "centre": "Si2", "centre's_charge": 1.91, "centre's_neighbours": [{"atoms": "Si2–C5", "group": "CH₂(Si), which leaves", "length_ang": 1.837, "bond_order": 0.82, "charge": -1.13}, {"atoms": "Si2–O1", "group": "OH", "length_ang": 1.699, "bond_order": 0.64, "charge": -0.86, "hydrogen_bonds_accepted": 1, "angle_from_the_leaving_atom": 104}, {"atoms": "Si2–F3", "group": "F", "length_ang": 1.619, "bond_order": 0.62, "charge": -0.58, "hydrogen_bonds_accepted": 0, "angle_from_the_leaving_atom": 119}, {"atoms": "Si2–F4", "group": "F", "length_ang": 1.618, "bond_order": 0.63, "charge": -0.57, "hydrogen_bonds_accepted": 1, "angle_from_the_leaving_atom": 123}, {"atoms": "Si2–F7", "group": "F", "length_ang": 2.17, "bond_order": 0.23, "charge": -0.57, "hydrogen_bonds_accepted": 1, "angle_from_the_leaving_atom": 84}], "other_changing_bonds": [{"atoms": "O1–H18", "length_ang": 1.521, "bond_order": 0.19}, {"atoms": "F7–H19", "length_ang": 1.164, "bond_order": 0.38}, {"atoms": "O8–H27", "length_ang": 1.402, "bond_order": 0.26}, {"atoms": "O9–H19", "length_ang": 1.185, "bond_order": 0.44}, {"atoms": "O11–H18", "length_ang": 1.032, "bond_order": 0.64}, {"atoms": "O11–H27", "length_ang": 1.076, "bond_order": 0.57}]}, {"point": "intermediate 2", "what": "an adduct", "molecules": "Si₂CH₇OF₃ + H₃O⁺ + 3 H₂O", "free_energy_at_25_C_kJ_per_mol": {"ωB97M-V": 26.4, "PBE0-D3(BJ)": 32.8, "r²SCAN-D4": 30.5, "LC-ωPBE-D3(BJ)": 33.8, "ωB97M-V in C-PCM": 36.0}, "energy_without_thermal_terms_by_ωB97M-V_kJ_per_mol": -45.2, "centre": "Si2", "centre's_charge": 1.94, "centre's_neighbours": [{"atoms": "Si2–C5", "group": "CH₂(Si), which leaves", "length_ang": 1.849, "bond_order": 0.79, "charge": -1.14}, {"atoms": "Si2–O1", "group": "OH₂", "length_ang": 1.936, "bond_order": 0.39, "charge": -0.71, "hydrogen_bonds_accepted": 0, "angle_from_the_leaving_atom": 91}, {"atoms": "Si2–F3", "group": "F", "length_ang": 1.673, "bond_order": 0.55, "charge": -0.63, "hydrogen_bonds_accepted": 0, "angle_from_the_leaving_atom": 96}, {"atoms": "Si2–F4", "group": "F", "length_ang": 1.628, "bond_order": 0.62, "charge": -0.59, "hydrogen_bonds_accepted": 0, "angle_from_the_leaving_atom": 125}, {"atoms": "Si2–F7", "group": "F", "length_ang": 1.652, "bond_order": 0.57, "charge": -0.57, "hydrogen_bonds_accepted": 1, "angle_from_the_leaving_atom": 120}]}, {"point": "saddle 4", "what": "Between the two ends of its descents, Si2–C5 breaks, H19 moves from O8 to C5 and H20 moves from O1 to O8.", "unstable_mode_per_cm": "558i", "that_mode_mostly_changes": ["O8–H19", "C5–H19"], "free_energy_at_25_C_kJ_per_mol": {"ωB97M-V": 154.2, "PBE0-D3(BJ)": 155.2, "r²SCAN-D4": 141.5, "LC-ωPBE-D3(BJ)": 157.6, "ωB97M-V in C-PCM": 165.2}, "energy_without_thermal_terms_by_ωB97M-V_kJ_per_mol": 87.8, "centre": "Si2", "centre's_charge": 1.95, "centre's_neighbours": [{"atoms": "Si2–C5", "group": "CH₃(Si), which leaves", "length_ang": 1.959, "bond_order": 0.55, "charge": -1.11}, {"atoms": "Si2–O1", "group": "OH", "length_ang": 1.664, "bond_order": 0.72, "charge": -0.86, "hydrogen_bonds_accepted": 1, "angle_from_the_leaving_atom": 124}, {"atoms": "Si2–F3", "group": "F", "length_ang": 1.683, "bond_order": 0.53, "charge": -0.64, "hydrogen_bonds_accepted": 0, "angle_from_the_leaving_atom": 88}, {"atoms": "Si2–F4", "group": "F", "length_ang": 1.631, "bond_order": 0.61, "charge": -0.58, "hydrogen_bonds_accepted": 0, "angle_from_the_leaving_atom": 118}, {"atoms": "Si2–F7", "group": "F", "length_ang": 1.709, "bond_order": 0.48, "charge": -0.6, "hydrogen_bonds_accepted": 1, "angle_from_the_leaving_atom": 87}], "other_changing_bonds": [{"atoms": "C5–H19", "length_ang": 1.259, "bond_order": 0.51}, {"atoms": "O8–H19", "length_ang": 1.436, "bond_order": 0.24}]}, "the products' complex"], "barrier_at_25_C_kJ_per_mol": {"ωB97M-V": 154.2, "PBE0-D3(BJ)": 155.2, "r²SCAN-D4": 141.5, "LC-ωPBE-D3(BJ)": 157.6, "ωB97M-V in C-PCM": 165.2}}, "net_reaction": {"about": "That bond's reaction with the neutral reagent, between separate molecules in the continuum with no explicit water, each at 1 mol/L but for water, which is pure. Against eight measured equilibria, ωB97M-V's net reactions are 28 kJ/mol (109%) too favourable for the four in which HF replaces a borate's OH, and 6 (47%) off on average for the rest. Against the NBS tables (Wagman et al., J. Phys. Chem. Ref. Data 11, Suppl. 2, 1982), ωB97M-V in SMD hydrates a lone HF 14 kJ/mol (43%) too weakly, and a water 4 kJ/mol (16%) too strongly, which by itself makes the side with HF too high.", "smiles": "F + O[Si](F)(F)C[SiH3] >> C[SiH3] + O[Si](F)(F)F", "free_energy_at_25_C_kJ_per_mol": {"ωB97M-V": -108.7, "PBE0-D3(BJ)": -102.5, "r²SCAN-D4": -116.5, "LC-ωPBE-D3(BJ)": -100.4, "CCSD(T)": -113.0, "ωB97M-V in C-PCM": -112.9}, "energy_without_thermal_terms_by_ωB97M-V_kJ_per_mol": -102.4}, "starts_in_the_search": 7901, "series": ["Si–CH₂SiH₃, with OH or F on the centre, in which what changes is the number of F groups on the centre", "Si(OH)F₂–CH₂SiH₃ with each etchant"], "structures_ang": {"the separate cluster": ["O -2.133 -0.373 -1.530", "Si -1.218 0.187 -0.316", "F -1.182 1.797 -0.374", "F -1.950 -0.107 1.090", "C 0.461 -0.518 -0.341", "Si 1.703 0.136 0.915", "H -3.053 -0.086 -1.651", "H 0.880 -0.361 -1.351", "H 0.367 -1.610 -0.201", "H 1.187 -0.039 2.296", "H 1.958 1.580 0.682", "H 2.980 -0.606 0.781"], "the reactants' complex": ["O 1.131 -0.996 0.474", "Si 2.171 -0.262 -0.538", "F 2.744 0.981 0.302", "F 3.452 -1.210 -0.747", "C 1.470 0.266 -2.137", "Si -0.075 1.343 -2.067", "F -2.427 -0.341 2.411", "O 0.054 0.244 2.521", "O -2.884 -1.196 0.249", "O 0.347 2.718 2.010", "O -0.703 -2.644 -0.462", "H 0.174 1.252 2.313", "H 1.226 -0.643 -2.716", "H 2.253 0.805 -2.700", "H -1.210 0.573 -1.502", "H 0.161 2.532 -1.207", "H -0.431 1.800 -3.432", "H -2.951 -0.466 -0.388", "H -0.933 0.030 2.503", "H 0.482 -0.268 1.765", "H 0.461 -1.658 0.122", "H -2.109 -1.745 -0.049", "H -0.683 -3.536 -0.077", "H 0.324 2.877 1.051", "H 1.219 3.039 2.297", "H -2.638 -0.719 1.427", "H -0.626 -2.776 -1.422"], "saddle 1": ["O -0.703 1.089 -0.819", "Si 0.843 1.690 -0.798", "F 1.712 1.229 -2.075", "F 0.513 3.220 -1.300", "C 1.716 1.981 0.789", "Si 0.607 2.333 2.267", "F 1.243 -0.511 -0.303", "O -1.928 -2.668 -1.550", "O -1.887 -0.895 0.395", "O 0.066 -1.682 1.792", "O 0.629 -2.057 -1.971", "H -1.383 1.702 -1.146", "H 2.374 1.138 1.044", "H 2.351 2.873 0.644", "H -0.188 1.135 2.631", "H -0.333 3.443 1.961", "H 1.437 2.723 3.434", "H -1.165 -1.253 1.055", "H -0.339 -2.302 -1.872", "H -2.545 -2.484 -2.279", "H -2.087 -3.594 -1.299", "H -2.000 -1.599 -0.318", "H -1.446 -0.108 -0.066", "H 0.153 -1.204 2.633", "H 0.702 -1.252 1.175", "H 0.736 -1.657 -2.852", "H 0.922 -1.293 -1.171"], "intermediate 1": ["O -1.040 2.221 0.044", "Si 0.603 2.226 -0.413", "F 1.052 3.162 -1.682", "F 0.868 3.533 0.651", "C 1.845 1.109 0.406", "Si 1.201 0.216 1.921", "F 0.135 0.998 -1.590", "O -2.897 0.674 -0.426", "O -0.105 -1.533 -1.483", "O 2.063 -2.591 -0.676", "O -2.146 -1.768 0.146", "H -1.283 2.867 0.726", "H 2.706 1.711 0.740", "H 2.215 0.346 -0.297", "H 0.750 1.180 2.958", "H 0.050 -0.662 1.588", "H 2.262 -0.638 2.519", "H 0.022 -0.536 -1.517", "H -3.113 0.692 -1.376", "H -2.635 -0.276 -0.191", "H -2.066 1.336 -0.249", "H -0.860 -1.712 -0.839", "H 0.761 -1.972 -1.130", "H 2.251 -3.426 -1.136", "H 2.063 -2.818 0.269", "H -1.897 -1.878 1.080", "H -2.804 -2.459 -0.041"], "saddle 2": ["O -1.601 -0.210 0.912", "Si -0.275 0.704 1.343", "F -0.185 0.015 2.865", "F -0.603 2.176 1.955", "C 1.663 0.237 1.131", "Si 2.393 1.903 1.818", "F -0.178 1.317 -0.220", "O -0.408 -2.278 -2.247", "O 0.640 -2.184 0.327", "O -2.361 -0.729 -1.498", "O -1.857 1.590 -2.445", "H -1.945 -0.811 1.591", "H 2.190 0.302 0.162", "H 2.220 -0.388 1.855", "H 3.849 1.682 1.711", "H 1.988 2.083 3.224", "H 1.966 3.024 0.962", "H 0.153 -1.906 -2.948", "H -0.649 -3.169 -2.553", "H -2.591 2.223 -2.391", "H 0.322 -2.228 -0.606", "H 1.064 -0.747 0.769", "H 1.454 -2.714 0.348", "H -1.644 -1.348 -1.860", "H -2.107 -0.554 -0.526", "H -2.243 0.182 -1.964", "H -1.254 1.827 -1.714"], "the products' complex": ["O -0.553 1.270 1.363", "Si -0.369 0.966 2.905", "F -0.479 -0.573 3.283", "F 1.059 1.462 3.384", "C 0.146 -2.155 0.296", "Si 1.919 -1.596 0.481", "F -1.434 1.703 3.828", "O -2.492 0.720 -0.134", "O 0.900 0.879 -2.537", "O -1.329 -0.425 -2.370", "O 1.254 2.181 -0.468", "H 0.619 1.895 0.233", "H -0.191 -2.684 1.201", "H -0.516 -1.292 0.134", "H 2.417 -0.963 -0.769", "H 2.064 -0.604 1.578", "H 2.812 -2.745 0.792", "H -1.852 -0.360 -3.187", "H -3.109 0.086 0.266", "H 0.031 0.345 -2.477", "H -1.377 1.018 0.776", "H 1.631 0.238 -2.602", "H 1.039 1.450 -1.631", "H -2.137 0.272 -0.939", "H -1.184 -1.376 -2.229", "H 0.045 -2.837 -0.563", "H 1.086 3.126 -0.613"], "saddle 3": ["O -0.481 0.834 1.773", "Si 0.519 0.748 0.403", "F 0.602 -0.864 0.282", "F -0.602 1.349 -0.598", "C 2.015 1.694 0.896", "Si 3.431 0.658 1.576", "F 1.569 0.551 -1.487", "O -2.723 -1.983 -0.045", "O 0.522 -0.879 -3.028", "O -1.985 -0.547 -2.250", "O -2.733 -0.363 1.831", "H -0.058 0.763 2.644", "H 2.406 2.266 0.040", "H 1.723 2.413 1.680", "H 3.968 -0.253 0.535", "H 4.524 1.547 2.043", "H 2.965 -0.162 2.724", "H -1.839 0.152 1.827", "H 1.072 -0.174 -2.251", "H -2.055 -2.670 0.108", "H -2.451 -1.519 -0.878", "H 0.812 -1.798 -2.895", "H -0.458 -0.845 -2.804", "H -1.898 0.350 -1.880", "H -2.664 -0.483 -2.941", "H -3.451 0.279 1.681", "H -2.727 -1.064 1.014"], "intermediate 2": ["O -1.032 0.134 0.654", "Si -0.477 1.895 0.072", "F -0.128 3.395 -0.583", "F -2.080 2.159 -0.038", "C 0.529 2.105 1.609", "Si 2.384 1.904 1.397", "F 0.183 1.140 -1.241", "O 0.806 -1.762 1.066", "O -2.862 -1.053 -0.982", "O -0.726 -1.123 -2.480", "O 0.589 -2.921 -1.394", "H -1.743 -0.306 0.119", "H 0.374 3.138 1.967", "H 0.204 1.420 2.407", "H 3.075 2.182 2.682", "H 2.908 2.834 0.366", "H 2.725 0.517 0.982", "H -0.314 -0.277 -2.193", "H 0.609 -2.329 1.830", "H -0.329 -0.555 0.830", "H 1.689 -1.393 1.243", "H -3.610 -0.503 -1.270", "H -3.245 -1.905 -0.714", "H -1.619 -1.146 -2.005", "H -0.132 -1.909 -2.049", "H 0.760 -2.578 -0.479", "H 1.461 -3.064 -1.797"], "saddle 4": ["O 1.839 -0.246 1.162", "Si 0.610 -1.338 0.909", "F 0.214 -1.416 2.543", "F 0.992 -2.924 0.885", "C -1.249 -0.845 0.535", "Si -2.013 -2.606 0.258", "F 0.886 -1.253 -0.775", "O -0.520 1.701 0.942", "O -1.012 2.345 -1.764", "O 1.049 0.942 -2.252", "O 2.685 1.737 -0.510", "H 1.998 -0.021 2.092", "H -1.573 -0.460 -0.450", "H -1.975 -0.597 1.334", "H -1.864 -3.402 1.491", "H -3.436 -2.340 -0.031", "H -1.352 -3.245 -0.896", "H -0.991 2.016 1.733", "H -0.777 0.299 0.768", "H 0.424 1.892 1.095", "H -1.043 2.253 -0.788", "H 0.881 0.048 -1.861", "H -1.842 1.960 -2.089", "H 0.183 1.498 -2.112", "H 1.771 1.345 -1.612", "H 3.621 1.643 -0.745", "H 2.493 1.016 0.142"]}, "run_times": ["search by a learned potential (OrbMol-v2) plus a model of solvation (27 atoms): 806 s on 32 vCPUs (AMD EPYC).", "convergence of saddles, with the descents to their ends, by B3LYP-D4 in C-PCM water, in PySCF, 4 runs (27 atoms): 560 to 891 s each on 8 vCPUs (AMD EPYC, Intel Xeon).", "relaxation of the lowest candidates by B3LYP-D4 in C-PCM water, in PySCF, 4 runs (27 atoms): 378 to 470 s each on 8 vCPUs (AMD EPYC, Intel Xeon).", "vibrations by B3LYP-D4 in C-PCM water, in PySCF, 8 runs (27 atoms): 634 to 1,130 s each on 16 vCPUs (AMD EPYC, Intel Xeon).", "search by a learned potential (OrbMol-v2) plus a model of solvation, 2 runs (12 to 15 atoms): 79 to 392 s each on 16 vCPUs (AMD EPYC).", "relaxation of the lowest candidates by B3LYP-D4 in C-PCM water, in PySCF, 5 runs (2 to 15 atoms): 12 to 165 s each on 4 vCPUs (AMD EPYC, Intel Xeon).", "vibrations by B3LYP-D4 in C-PCM water, in PySCF, 5 runs (2 to 15 atoms): 7 to 311 s each on 4 vCPUs (AMD EPYC, Intel Xeon).", "search by a learned potential (OrbMol-v2) plus a model of solvation, 3 runs (2 to 8 atoms): 11 to 93 s each on 4 vCPUs (AMD EPYC, Intel Xeon).", "def2-TZVPD single points in PySCF, in four functionals in SMD water, and in ωB97M-V also in C-PCM and a vacuum, 13 runs (2 to 27 atoms): 11 to 1,151 s each on 4 vCPUs (AMD EPYC, Intel Xeon)."]}